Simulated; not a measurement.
{"formula": "CuMnAu2O6", "space_group": "C2/c", "property": "magnetic ground state among collinear orders", "method": {"name": "r²SCAN+U (U = 1.7 eV on Mn)", "program": "dft", "known_error": "On oxides and halides with a U in our tests, it told rightly whether a magnet has a net moment or is an antiferromagnet in 158 of 184, missed measured ordered moments by 0.3 μB on average, and gave an order to 10 of 11 that really have none. Its competing phases and elements may have used one too. Put on one zero, their energies agreed within 0.13 meV per atom in nine of ten, but about one magnetic run in fifty ended in another state."}, "notes": ["The moments are spins alone, and a site's is that within a sphere whose radius is about 0.4 of its atom's shortest bond.", "A label such as O1 counts that element's sites, in the structure's order.", "The values with spin–orbit coupling rest on a further run, with no atom moved and the spins started along c. All the others leave it out.", "r²SCAN binds monovalent Cu in oxides too weakly against divalent Cu and the metal, by about 0.1 eV for each Cu atom in our test against measurement. So it makes Cu₂O unstable against CuO and Cu, though the real one is stable."], "caution": "Some of these results are doubtful; see the notes after them.", "values": {"magnetic_order": "antiferromagnetic", "kind_of_order_is_decided_in_this_method": true, "net_moment_μB_per_formula_unit": 0.0, "site_moments_μB": {"Cu": [0.8, -0.8], "Mn": [3.23, -3.23], "O1": [0.09, -0.09], "O2": [0.09, -0.09]}, "with_spin_orbit": {"sizes_of_spin_moments_μB": {"Cu": 0.8, "Mn": 3.23}}, "without_it_on_the_same_k_points": {"sizes_of_spin_moments_μB": {"Cu": 0.8, "Mn": 3.23}}, "list_of_orders": [{"order": "the ground state's order (spins opposed in all of the Mn–Mn pairs at 3.06 Å and none at 6.24 Å)", "energy_meV_per_magnetic_atom": -3.2}, {"order": "spins opposed in all of the Mn–Mn pairs at 3.06 Å and all at 6.24 Å", "energy_meV_per_magnetic_atom": -1.4}, {"order": "parallel spins on Mn with Cu opposed", "energy_meV_per_magnetic_atom": 0}, {"order": "spins opposed in none of the Mn–Mn pairs at 3.06 Å and all at 6.24 Å", "energy_meV_per_magnetic_atom": 4.5}]}, "structure": {"cell": {"a": 9.849, "b": 9.485, "c": 4.936, "beta": 89.65}, "sites": [["Cu", "4e", 0, 0.0911, 0.25], ["Mn", "4e", 0, 0.5932, 0.25], ["Au", "8f", 0.2484, 0.1534, 0.762], ["O", "8f", 0.1077, 0.2496, 1.0025], ["O", "8f", 0.1093, 0.054, 0.5565], ["O", "8f", 0.1106, 0.4438, 0.4508]], "relaxed_in": "r²SCAN+U (U = 1.7 eV on Mn)", "starting_structure": "a calculated one from the Alexandria database"}, "ground_state": {"method": "r²SCAN+U", "program": "dft", "energy_above_hull_meV_per_atom": 126}, "notes_on_the_results": {"notes": ["By their coarse meshes of k-points, the list's energies can be several meV off.", "Spins are opposed in all of the Cu–Cu pairs at 3.01 Å and in all of the Mn–Mn pairs at 3.04 Å. The spins form alternating (101) layers, 2.2 Å apart.", "This is the lowest state found from 14 collinear starts. The list's distances and energies, per Cu or Mn atom, are from rougher runs with fewer k-points, on the structure relaxed from parallel spins. With the two compared states relaxed and with the full k-points, this state lies 13.4 meV per Cu or Mn atom below the state whose large Mn spins are parallel. The list leaves out further states, from +6.2 up.", "This order ends lower than in the list, after a relaxation that shifts atoms by up to 0.06 Å.", "The electrons with a U may settle in several states, and this is the lowest that a search found in this cell. A run that starts from free atoms' orbitals, with high parallel spins, ends instead in a metal. That lies 5 meV per atom above the lowest state that a search of the orbitals finds, with both on a starting guess that a learned potential had relaxed and DFT hadn't.", "The ground state's band edges weren't searched for again with spin–orbit coupling, so its gap with that may be too wide.", "The crystal has moments on Cu, which has no U, and in our tests on such compounds so narrow a gap in r²SCAN+U was typically a seventh of HSE06's."]}}